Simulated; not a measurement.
{"formula": "Ni8RhS8", "space_group": "Fm-3m", "property": "electric field gradients and quadrupole couplings", "method": {"name": "r²SCAN", "program": "our DFT code", "known_error": "In our tests on 74 crystals, none a known magnet or with a U, 83 quadrupole couplings lay typically 10% from the measured ones, but small ones can be far off, and in four salts with nearly degenerate d orbitals Fe's Mössbauer splittings were mostly 1.6 to 3 times too large."}, "notes": ["The gradients are for atoms at rest. Vzz is the tensor's principal value of largest size. A coupling is the size of eQVzz/h, for the isotope's tabulated quadrupole moment Q (Stone, IAEA, INDC(NDS)-0833, 2021). A site's number counts its element's sites in the structure's order.", "The gradient at Ni is less sure than the known error says. In our repeats of gradients over 0.3 × 10²¹ V/m² that passed our other checks, our DFT code's and VASP's sizes differed by over a quarter at 17 of 48 sites of Ni and 12 of 44 of Ir, against 4% of all others.", "The gradients are those of the magnetic state, whose order, uneven filling of the orbitals or slight distortion can give a site a gradient or an asymmetry that the structure's symmetry forbids. Where it makes a site's atoms differ, the largest is given. An NQR line leaves out the hyperfine field of that order, which would split it."], "caution": "Some of these results are doubtful; see the notes after them.", "structure": {"cell": {"a": 9.997}, "sites": [["Ni", "32f", 0.373, 0.373, 0.373], ["Rh", "4a", 0, 0, 0], ["S", "8c", 0.25, 0.25, 0.25], ["S", "24e", 0.2426, 0, 0]], "relaxed_in": "r²SCAN", "starting_structure": "a guess, made by putting other elements into another crystal's structure, and relaxing or resizing it with learned potentials"}, "values": {"sites": {"Ni": {"Vzz_1e21_V_per_m2": -4.42, "asymmetry": 0.0, "isotope": "61Ni", "quadrupole_coupling_size_MHz": 17.3, "highest_NQR_line_MHz": 8.66}, "Rh": {"Vzz_1e21_V_per_m2": 0.0}, "S1": {"Vzz_1e21_V_per_m2": 0.0}, "S2": {"Vzz_1e21_V_per_m2": 2.17, "asymmetry": 0.0, "Vzz_axis": "along ⟨100⟩ (towards a neighbouring Rh)", "isotope": "33S", "quadrupole_coupling_size_MHz": 3.64, "highest_NQR_line_MHz": 1.82}}}, "ground_state": {"method": "r²SCAN", "program": "our DFT code", "energy_above_hull_meV_per_atom": 0, "magnetic_order": "ferromagnetic", "kind_of_order_is_decided_in_this_method": false}, "notes_on_the_results": {"notes": ["By Löwdin's projections, S2's p orbital along the axis of Vzz holds 1.50 electrons, and the two across it 1.54 each on average. These counts move charge from anions to cations, so they compare only between sites with like neighbours, and to about 0.03 electron. In our tests an imbalance of under 0.2 electron followed the gradient poorly.", "At Ni, a coarser mesh of k-points may change the gradient by up to a quarter, or by 0.04 × 10²¹ V/m² where it is small.", "The remaining notes are on the crystal's structure and ground state.", "The magnetic order is undecided, since the lowest states are too close to rank with confidence. DFT often gives a metal weak moments that the real one lacks, so this one's may not be real."]}, "run_times": {"this_property": ["Our DFT code, r²SCAN single point with electric field gradients, 2 runs (17 atoms, spin-polarised): 18 s (7×7×7 k-mesh) and 27 s (9×9×9 k-mesh) on 16 vCPUs (AMD EPYC).", "Our DFT code, r²SCAN single point (17 atoms, 432 k-points, spin-polarised): 27 s on 16 vCPUs (AMD EPYC).", "Together these used 19 vCPU-minutes."]}}